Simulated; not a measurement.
{"formula": "Ni9GaSb2", "space_group": "P4/mmm", "property": "relaxed structure and formation energy", "method": {"name": "r²SCAN", "program": "dft", "known_error": "On alloys and other crystals with few anions or none in our tests, it missed measured formation enthalpies by 0.05 eV per atom and volumes by 1.5% on average. Its competing phases and elements may have used any of our builds. Put on one zero, their energies agreed within 0.13 meV per atom in nine of ten, but about one magnetic run in fifty ended in another state."}, "notes": ["A learned potential took the relaxation's first steps, and DFT finished it. No distortion of lower symmetry was looked for, except any that an order of spins or orbitals brings, so the crystal may be unstable against one.", "The values with spin–orbit coupling rest on a further run, with no atom moved. All the others leave it out.", "The hull is built from a list of measured and predicted phases of these elements, in the same method. Most of those were relaxed by a learned potential and then loosely by DFT, which in a few left the potential's cell as it was.", "In our tests the cohesive energies of 22 transition metals missed by 0.4 eV per atom on average, and a compound carries its elements' errors in proportion.", "The states at the Fermi level are averaged over about 0.1 eV.", "A label such as Ni1 counts that element's sites, in the structure's order.", "Our list of phases has no other structure of this formula, so none was compared."], "structure": {"cell": {"a": 3.652, "c": 10.837}, "sites": [["Ni", "1a", 0, 0, 0], ["Ni", "2e", 0, 0.5, 0.5], ["Ni", "2g", 0, 0, 0.3319], ["Ni", "4i", 0, 0.5, 0.1579], ["Ga", "1c", 0.5, 0.5, 0], ["Sb", "2h", 0.5, 0.5, 0.326]], "relaxed_in": "r²SCAN", "before_relaxation": {"source": "a calculated one from the Alexandria database", "space_group": "P4/mmm", "cell": {"a": 3.693, "c": 10.968}, "sites": [["Ni", "1a", 0, 0, 0], ["Ni", "2e", 0, 0.5, 0.5], ["Ni", "2g", 0, 0, 0.3318], ["Ni", "4i", 0, 0.5, 0.1583], ["Ga", "1c", 0.5, 0.5, 0], ["Sb", "2h", 0.5, 0.5, 0.3262]]}}, "values": {"formation_energy_eV_per_atom": -0.164, "energy_above_hull_meV_per_atom": 13, "cohesive_energy_eV_per_atom": 4.31, "band_gap_eV": 0.0, "states_at_fermi_level_per_eV_per_atom": 0.38, "unenhanced_sommerfeld_coefficient_mJ_per_K2_per_mol_of_atoms": 0.89, "density_g_per_cm3": 9.67, "volume_Å3_per_atom": 12.04, "magnetic_order": "none", "formation_energy_with_spin_orbit_eV_per_atom": -0.162, "band_gap_with_spin_orbit_eV": 0.0, "states_at_fermi_level_with_spin_orbit_per_eV_per_atom": 0.38, "dimensions_of_bonding": 3, "is_polar": false, "nearest_neighbours_Å": {"Ni–Ga": 2.5, "Ni–Ni": 2.5, "Ni–Sb": 2.58}, "neighbours": {"Ni1": "8 Ni at 2.50 Å and 4 Ga at 2.58 Å [cuboctahedron]", "Ni2": "8 Ni at 2.58 Å and 4 Sb at 2.63 Å [cuboctahedron]", "Ni3": "8 Ni (4 at 2.58 and 4 at 2.62 Å) and 4 Sb at 2.58 Å [cuboctahedron]", "Ni4": "8 Ni (2 at 2.50, 4 at 2.58 and 2 at 2.62 Å), 2 Ga at 2.50 Å and 2 Sb at 2.58 Å [cuboctahedron]", "Ga": "12 Ni (8 at 2.50 and 4 at 2.58 Å) [cuboctahedron]", "Sb": "12 Ni (8 at 2.58 and 4 at 2.63 Å) [cuboctahedron]"}, "shortest_distances_of_other_pairs_Å": {"Ga–Sb": 3.53, "Ga–Ga": 3.65, "Sb–Sb": 3.65}, "lowest_mixture_of_other_formulas": [{"formula": "Ni3Ga", "space_group": "Pm-3m", "share_of_atoms": 0.333, "formation_energy_eV_per_atom": -0.278, "structure_is_from": "the Materials Project"}, {"formula": "NiSb", "space_group": "P6_3/mmc", "share_of_atoms": 0.333, "formation_energy_eV_per_atom": -0.255, "structure_is_from": "the Materials Project"}, {"formula": "Ni", "share_of_atoms": 0.333}], "energy_above_that_mixture_meV_per_atom": 13}, "notes_on_the_results": {"notes": ["The formation energy is relative to ferromagnetic fcc Ni, α-Ga and rhombohedral Sb.", "The relaxed crystal is itself among the listed phases, one from Alexandria.", "No lower state came from starting with parallel or opposed spins."]}, "run_times": {"relaxation_and_ground_state": ["The learned potential PET-OMat, first guess at the structure, which DFT may not use (12 atoms): 10 s on 4 vCPUs (Intel Xeon).", "r²SCAN single point, 6 runs (12 atoms): from 11 s (256 k-points, light settings) to 23 s (256 k-points, spin-polarised, light settings) on 4 vCPUs (AMD EPYC), summing to 1.8 min.", "r²SCAN single point, 4 runs (24 atoms, 128 k-points, spin-polarised, light settings): 15 to 42 s each on 16 vCPUs (AMD EPYC), summing to 90 s.", "r²SCAN relaxation (12 atoms, 256 k-points, 5 steps): 8 s on 16 vCPUs (AMD EPYC).", "r²SCAN single point with band energies (12 atoms, 324 k-points, bands at 156 k-points): 12 s on 16 vCPUs (AMD EPYC).", "r²SCAN single point with density of states (12 atoms, 128 k-points, 1,024-point k-mesh for the density of states): 18 s on 4 vCPUs (AMD EPYC).", "r²SCAN+SOC single point with density of states (12 atoms, 128 k-points, 1,024-point k-mesh for the density of states): 56 s on 16 vCPUs (AMD EPYC).", "Together these used 53 vCPU-minutes."]}}